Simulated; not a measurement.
{"reaction": "NbCl4(NEtMe) → NbCl4 + NEtMe", "what": "Loss of NEtMe from tetrachloro(ethylmethylamido)niobium as a radical, in the gas", "ligands": {"NEtMe": "ethylmethylamido"}, "about": "Each species is calculated as one uncharged molecule in vacuum, in its lowest form found, whatever its form in a real solid, liquid or vapour. Molecules are chosen to fill series, and some have never been made.", "series": ["Loss of X from NbCl4X as a radical, in the gas", "Loss of NEtMe from Nb(NEtMe)Z4 as a radical, in the gas"], "method": {"program": "The DFT code, in Gaussian basis sets, with all electrons and scalar relativity (X2C).", "structures": "Shapes, conformers and spins were searched with the learned potential OrbMol-v2. The lowest few of each spin were then relaxed in PBE0-D3(BJ), which also gave the harmonic vibrations. That used x2c-TZVPPall on C and H, and the energies' basis on other atoms.", "energies": "Single points on those structures, each with a search for lower electronic states, in x2c-TZVPPall (quadruple zeta from K on) with added diffuse functions, and with no counterpoise correction. Open shells are unrestricted, and so is a singlet where that lowers it. Each species has the spin that is lowest in ωB97M-V, which is the main method. ωB97M(2) is a double hybrid. Its second-order term can fail badly for a partly filled d shell, above all in the first row.", "CCSD(T)": "On restricted Hartree–Fock orbitals, in x2c-TZVPPall, plus MP2's change on going to x2c-QZVPPall with added diffuse functions. Hf to Hg instead have cc-pwCVTZ-PP and cc-pwCVQZ-PP, with core potentials. The valence is correlated, with any shells just under it, and the rest is frozen. It isn't extrapolated to a complete basis.", "thermal_terms": "An ideal gas at 1 bar, of rigid rotors with PBE0-D3(BJ)'s unscaled harmonic vibrations. The entropy of modes under about 100 cm⁻¹ is damped by Grimme's formula. Only one conformer counts, so entropies and free energies of floppy molecules are rough. All the methods share these terms, and the spin–orbit shift.", "charges_and_bond_orders": "Intrinsic charges and spin populations come from the DFT code's own form of intrinsic atomic orbitals, and bond orders are Wiberg–Mayer indices in similar orbitals.", "spin_orbit_coupling": "Its shift is that of self-consistent two-component PBE0, in a triple-zeta basis with spin–orbit core potentials on heavy atoms. A light degenerate radical has its first-order lowering instead, and a free F, Cl or Br atom has its hydride's shift plus that lowering (an atom's from the DFT code's built-in PBE atom)."}, "check_against_measurements": "This reaction counts as unchecked, as the check had too few cases like it. On 30 measured transition metals' bond enthalpies (nearly all to F, Cl or methyl, and none of them to Zr or Hf), ωB97M-V is off by a mean of 18 kJ/mol (4.8%), and passes the marks that were set beforehand.", "check_of_the_search": "Of 139 random reactions that were searched again, with 2.5 times the effort and other random starts, 0 of 263 species and 2 of 32 saddles came out over 4 kJ/mol lower. The largest fall in a barrier was 41 kJ/mol (13%). The reaction enthalpies moved by a mean of 0.1 kJ/mol (0.04%). That leaves out 1 whose repeat hadn't ended.", "doubts": ["Some of these results are doubtful; see the notes after them."], "products_less_reactants": {"enthalpy_at_298_K_kJ_per_mol": {"ωB97M-V": 231.0, "PBE0-D3(BJ)": 235.3, "r²SCAN-D4": 239.9, "ωB97M(2)": 257.6, "CCSD(T)": 257.8}, "agreement": "The 5 values agree on its sign. They span 27 kJ/mol, or 12% of ωB97M-V's.", "its_parts_kJ_per_mol": {"ωB97M-V electronic energy": 243.8, "spin–orbit shift": -0.2, "PBE0-D3(BJ) zero-point energy": -14.0, "heating to 298 K": 1.5}, "PBE0-D3(BJ)_entropy_at_298_K_J_per_mol_K": 192, "ωB97M-V_Gibbs_energy_at_1_bar_kJ_per_mol": {"298 K": 174, "500 K": 135, "700 K": 97}, "D3(BJ)_dispersion's_part_of_PBE0's_value_kJ_per_mol": 25.5}, "the_broken_bond_in_PBE0-D3(BJ)": {"ligand": "NEtMe", "distances_Å": {"Nb–N": 1.891}, "bond_order": 1.27, "relaxed_force_constant_N_per_m": 418, "ligand's_intrinsic_charge_e": 0.04, "ligand's_Bader_charge_e": -0.22, "electronic_energy_to_part_the_unrelaxed_fragments_kJ_per_mol": 390, "their_relaxation_afterwards_kJ_per_mol": {"the rest": -129, "the ligand": -12}}, "ceilings_on_the_rate": {"method": "A rough ceiling, as no path was searched: the equilibrium constant, times the rate at which the two products would rejoin if every collision of hard spheres 5 Å across did so, and at most kT/h. A barrier to rejoining, a change of spin or the need to line up makes the real rate lower, perhaps by powers of ten. It's the forward rate alone, in the high-pressure limit, so a small molecule at a reactor's pressure can be far slower, and a surface far faster. The rates aren't checked against measurements, and an error of 10 kJ/mol changes one 8-fold at 300 °C. The methods share their entropies, whose error can be tenfold too, and isn't in the spread.", "200 °C": {"log10_of_the_rate_per_s": {"ωB97M-V": -5.7, "PBE0-D3(BJ)": -6.2, "r²SCAN-D4": -6.7, "ωB97M(2)": -8.6, "CCSD(T)": -8.6}, "spread_across_methods_in_powers_of_ten": 3.0, "in_ωB97M-V": {"set_by": "the products' parting", "ΔH_kJ_per_mol": 229, "log10_of_the_prefactor_of_exp(−ΔH/RT)_per_s": 19.6}}, "300 °C": {"log10_of_the_rate_per_s": {"ωB97M-V": -1.3, "PBE0-D3(BJ)": -1.7, "r²SCAN-D4": -2.1, "ωB97M(2)": -3.7, "CCSD(T)": -3.7}, "spread_across_methods_in_powers_of_ten": 2.4, "in_ωB97M-V": {"set_by": "the products' parting", "ΔH_kJ_per_mol": 228, "log10_of_the_prefactor_of_exp(−ΔH/RT)_per_s": 19.5}}, "400 °C": {"log10_of_the_rate_per_s": {"ωB97M-V": 1.8, "PBE0-D3(BJ)": 1.4, "r²SCAN-D4": 1.1, "ωB97M(2)": -0.3, "CCSD(T)": -0.3}, "spread_across_methods_in_powers_of_ten": 2.1, "in_ωB97M-V": {"set_by": "the products' parting", "ΔH_kJ_per_mol": 227, "log10_of_the_prefactor_of_exp(−ΔH/RT)_per_s": 19.4}}}, "species": [{"species": "NbCl4(NEtMe)", "name": "tetrachloro(ethylmethylamido)niobium", "formula": "C3H8Cl4NNb", "spin": "singlet", "starts_relaxed": {"by the learned potential": 32, "by DFT, until clearly higher": 4}, "in_PBE0-D3(BJ)": {"bonds_to_the_centre": [{"ligand": "Cl", "count": 2, "distances_Å": {"Nb–Cl": 2.346}, "bond_order": 0.84, "relaxed_force_constant_N_per_m": 182, "ligand's_intrinsic_charge_e": -0.38}, {"ligand": "Cl", "count": 2, "distances_Å": {"Nb–Cl": 2.303}, "bond_order": 0.96, "relaxed_force_constant_N_per_m": 203, "ligand's_intrinsic_charge_e": -0.31}, {"ligand": "NEtMe", "count": 1, "distances_Å": {"Nb–N": 1.891}, "bond_order": 1.27, "relaxed_force_constant_N_per_m": 418, "ligand's_intrinsic_charge_e": 0.04}], "angles_degrees": {"Cl–Nb–Cl": [87, 88, 89, 134, 171], "Cl–Nb–N": [94, 95, 113]}, "centre's_charge_e": {"intrinsic": 1.34, "Bader": 2.45}, "dipole_moment_D": 5.14, "highest_filled_level_eV": -7.95, "orbital_gap_eV": 4.45, "zero_point_energy_kJ_per_mol": 304.6, "entropy_at_298_K_J_per_mol_K": 500, "strongest_harmonic_infrared_bands_[cm⁻¹,km/mol]": [[377, 201], [386, 45], [421, 140], [915, 55], [1011, 70]], "atoms_Å": "Nb 0.000 0.000 0.000; Cl 0.047 2.300 0.462; Cl -2.224 -0.018 0.599; Cl 1.964 -0.184 1.182; Cl -0.112 -2.344 -0.090; C -0.067 -1.437 -3.663; C -0.666 -0.321 -2.828; N 0.278 0.226 -1.857; C 1.377 1.001 -2.391; H 0.286 -2.244 -3.021; H 0.763 -1.085 -4.277; H -0.829 -1.838 -4.331; H -1.012 0.507 -3.458; H -1.538 -0.694 -2.288; H 2.034 1.337 -1.591; H 0.986 1.884 -2.906; H 1.965 0.403 -3.091"}}, {"species": "NbCl4", "name": "niobium tetrachloride", "formula": "Cl4Nb", "spin": "doublet", "⟨S²⟩_in_ωB97M-V": 0.753, "starts_relaxed": {"by the learned potential": 16, "by DFT, until clearly higher": 5}, "in_PBE0-D3(BJ)": {"bonds_to_the_centre": [{"ligand": "Cl", "count": 4, "distances_Å": {"Nb–Cl": 2.266}, "bond_order": 1.05, "relaxed_force_constant_N_per_m": 267, "ligand's_intrinsic_charge_e": -0.29}], "angles_degrees": {"Cl–Nb–Cl": [106, 118]}, "centre's_charge_e": {"intrinsic": 1.18, "Bader": 2.12}, "centre's_intrinsic_spin_population": 0.91, "dipole_moment_D": 0.0, "highest_filled_level_eV": -6.36, "orbital_gap_eV": 2.58, "zero_point_energy_kJ_per_mol": 13.0, "entropy_at_298_K_J_per_mol_K": 378, "strongest_harmonic_infrared_bands_[cm⁻¹,km/mol]": [[109, 4], [415, 103], [442, 233]], "atoms_Å": "Nb 0.000 0.000 0.000; Cl 0.593 -2.025 -0.827; Cl -2.192 0.345 0.462; Cl 0.523 1.496 -1.620; Cl 1.076 0.185 1.986"}}, {"species": "NEtMe", "name": "ethylmethylaminyl radical", "formula": "C3H8N", "smiles": "CC[N]C", "spin": "doublet", "⟨S²⟩_in_ωB97M-V": 0.754}], "notes_on_the_results": {"doubts": ["ωB97M-V's reaction energy is 27 kJ/mol below CCSD(T)'s 270 (both electronic), so the main value is unsure."]}, "run_times": ["search over shapes, conformers and spins, with the learned potential OrbMol-v2, 3 runs (5 to 17 atoms): 22 to 182 s each on 4 vCPUs (AMD EPYC, Intel Xeon).", "PBE0-D3(BJ) relaxations and vibrations, in the DFT code (17 atoms): 991 s on 8 vCPUs (AMD EPYC).", "single points in four functionals, with PBE0's charges and bond orders, in the DFT code (17 atoms): 215 s on 8 vCPUs (AMD EPYC).", "PBE0-D3(BJ) relaxations and vibrations, in the DFT code, 2 runs (5 to 12 atoms): 32 to 1,064 s each on 4 vCPUs (AMD EPYC).", "single points in four functionals, with PBE0's charges and bond orders, in the DFT code, 2 runs (5 to 12 atoms): 47 to 100 s each on 4 vCPUs (AMD EPYC).", "PBE0 single points without and with spin–orbit coupling, in the DFT code (17 atoms): 42 s on 8 vCPUs (AMD EPYC).", "CCSD(T) in a triple-zeta basis, and MP2 in a quadruple-zeta one, in the DFT code (17 atoms): 444 s on 32 vCPUs (AMD EPYC).", "PBE0 single points without and with spin–orbit coupling, in the DFT code, 2 runs (5 to 12 atoms): 33 to 57 s each on 4 vCPUs (AMD EPYC).", "CCSD(T) in a triple-zeta basis, and MP2 in a quadruple-zeta one, in the DFT code, 2 runs (5 to 12 atoms): 94 to 465 s each on 8 vCPUs (AMD EPYC).", "PBE0-D3(BJ) single points of the two unrelaxed fragments, in the DFT code (5 atoms): 12 s on 8 vCPUs (AMD EPYC)."]}